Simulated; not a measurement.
{"series": "Wet etching by HCl, with 3 further water molecules: M(OH)₂–OM(OH)₂", "what_changes": "the element M", "about": "These values are gathered from the members' own records, and the series may have further members that aren't given here. A pair of members is compared in the methods that have both. The methods disagree on it if two put it in opposite orders, each by more than any stated margin, and it's otherwise too close to tell if one is within that margin. Signs are counted likewise. A percentage is null where the mean size is within the margin. Agreement between methods doesn't show that they're right.", "quantities": [{"quantity": "the free-energy barrier at 25 °C, in kJ/mol, as the largest rise from the separate reactants, their complex or an intermediate", "methods_and_checks": ["Each cluster is a free molecule, whose name gives the bond that breaks after a dash, or as atoms 1 and 2 of its SMILES, and one step's rate isn't a film's etch rate. The functionals' values are def2-TZVPD single points by PySCF 2.15.1, in SMD water unless another continuum is named, on B3LYP-D4's structures, which a learned potential proposed, and with B3LYP-D4's vibrations. Any CCSD(T) is Psi4 1.11's DLPNO, with MP2's correction to the basis limit and ωB97M-V's solvation. The separate reactants are the cluster alone, and the etchant with its waters, each at 1 mol/L but for water, which is pure. Every method's barrier is along the path whose top is the lowest found by ωB97M-V, though it may start from a minimum beside that path, and every method's highest free energy is on that same path, which needn't be the lowest by the other methods. These calculations missed their check against measurements. ωB97M-V's barriers are 13 kJ/mol (17%) off on average for molecules in water, and order 49 of 53 clearly different pairs rightly, but its differences are about as far off as the measured ones are large. Against films' etch rates it's 27 kJ/mol (30%) off for Si, Ge and their compounds, and 44 (54%) too low for metals' oxides. It orders only 24 of 35 clear pairs of films rightly, and wrongly makes nitride faster than silica in dilute HF, and Ge slower than Si in H₂O₂.", "The etchant's parts start together, and the cost of bringing them together from a dilute bath is left out."], "members": [{"member": "As(OH)₂–OAs(OH)₂", "note": "Direct. Its zero leaves out the coming together of Cl⁻ and H₃O⁺ from a dilute bath, whose free energy is +22 kJ/mol by ωB97M-V at 1 mol/L, from three waters round each.", "ωB97M-V": 52.2, "PBE0-D3(BJ)": 44.9, "r²SCAN-D4": 41.8, "LC-ωPBE-D3(BJ)": 56.3, "ωB97M-V in C-PCM": 49.1}, {"member": "Sb(OH)₂–OSb(OH)₂", "note": "Associative. Its zero leaves out the coming together of Cl⁻ and H₃O⁺ from a dilute bath, whose free energy is +22 kJ/mol by ωB97M-V at 1 mol/L, from three waters round each.", "ωB97M-V": 27.7, "PBE0-D3(BJ)": 22.1, "r²SCAN-D4": 16.2, "LC-ωPBE-D3(BJ)": 25.4, "ωB97M-V in C-PCM": 23.5}], "agreement": {"margin": 4.0, "all methods": {"on_each_member's_sign": {"agree": 2, "disagree": 0}, "on_each_pair's_order": {"agree": 1, "disagree": 0}}, "PBE0-D3(BJ) against ωB97M-V": {"on_each_member's_sign": {"agree": 2, "disagree": 0}, "on_each_pair's_order": {"agree": 1, "disagree": 0}, "mean_difference": -6.45, "mean_absolute_difference_as_percent_of_the_mean_size": 16.1, "mean_absolute_difference_in_changes_between_members_as_percent_of_their_mean_size": 6.9}, "r²SCAN-D4 against ωB97M-V": {"on_each_member's_sign": {"agree": 2, "disagree": 0}, "on_each_pair's_order": {"agree": 1, "disagree": 0}, "mean_difference": -11.0, "mean_absolute_difference_as_percent_of_the_mean_size": 27.4, "mean_absolute_difference_in_changes_between_members_as_percent_of_their_mean_size": 4.5}, "LC-ωPBE-D3(BJ) against ωB97M-V": {"on_each_member's_sign": {"agree": 2, "disagree": 0}, "on_each_pair's_order": {"agree": 1, "disagree": 0}, "mean_difference": 0.9, "mean_absolute_difference_as_percent_of_the_mean_size": 8.0, "mean_absolute_difference_in_changes_between_members_as_percent_of_their_mean_size": 26.1}, "ωB97M-V in C-PCM against ωB97M-V": {"on_each_member's_sign": {"agree": 2, "disagree": 0}, "on_each_pair's_order": {"agree": 1, "disagree": 0}, "mean_difference": -3.65, "mean_absolute_difference_as_percent_of_the_mean_size": 9.1, "mean_absolute_difference_in_changes_between_members_as_percent_of_their_mean_size": 4.5}}}, {"quantity": "the path's highest free energy above the separate reactants at 25 °C, in kJ/mol", "methods_and_checks": ["Each cluster is a free molecule, whose name gives the bond that breaks after a dash, or as atoms 1 and 2 of its SMILES, and one step's rate isn't a film's etch rate. The functionals' values are def2-TZVPD single points by PySCF 2.15.1, in SMD water unless another continuum is named, on B3LYP-D4's structures, which a learned potential proposed, and with B3LYP-D4's vibrations. Any CCSD(T) is Psi4 1.11's DLPNO, with MP2's correction to the basis limit and ωB97M-V's solvation. The separate reactants are the cluster alone, and the etchant with its waters, each at 1 mol/L but for water, which is pure. Every method's barrier is along the path whose top is the lowest found by ωB97M-V, though it may start from a minimum beside that path, and every method's highest free energy is on that same path, which needn't be the lowest by the other methods. These calculations missed their check against measurements. ωB97M-V's barriers are 13 kJ/mol (17%) off on average for molecules in water, and order 49 of 53 clearly different pairs rightly, but its differences are about as far off as the measured ones are large. Against films' etch rates it's 27 kJ/mol (30%) off for Si, Ge and their compounds, and 44 (54%) too low for metals' oxides. It orders only 24 of 35 clear pairs of films rightly, and wrongly makes nitride faster than silica in dilute HF, and Ge slower than Si in H₂O₂.", "The etchant's parts start together, and the cost of bringing them together from a dilute bath is left out."], "members": [{"member": "As(OH)₂–OAs(OH)₂", "ωB97M-V": 52.2, "PBE0-D3(BJ)": 44.9, "r²SCAN-D4": 41.8, "LC-ωPBE-D3(BJ)": 56.3, "ωB97M-V in C-PCM": 49.1}, {"member": "Sb(OH)₂–OSb(OH)₂", "ωB97M-V": 12.5, "PBE0-D3(BJ)": 3.7, "r²SCAN-D4": 1.8, "LC-ωPBE-D3(BJ)": 11.7, "ωB97M-V in C-PCM": 23.4}], "agreement": {"margin": 4.0, "all methods": {"on_each_member's_sign": {"agree": 1, "disagree": 0, "too_close_to_tell": 1}, "on_each_pair's_order": {"agree": 1, "disagree": 0}}, "PBE0-D3(BJ) against ωB97M-V": {"on_each_member's_sign": {"agree": 1, "disagree": 0, "too_close_to_tell": 1}, "on_each_pair's_order": {"agree": 1, "disagree": 0}, "mean_difference": -8.05, "mean_absolute_difference_as_percent_of_the_mean_size": 24.9, "mean_absolute_difference_in_changes_between_members_as_percent_of_their_mean_size": 3.8}, "r²SCAN-D4 against ωB97M-V": {"on_each_member's_sign": {"agree": 1, "disagree": 0, "too_close_to_tell": 1}, "on_each_pair's_order": {"agree": 1, "disagree": 0}, "mean_difference": -10.6, "mean_absolute_difference_as_percent_of_the_mean_size": 32.6, "mean_absolute_difference_in_changes_between_members_as_percent_of_their_mean_size": 0.8}, "LC-ωPBE-D3(BJ) against ωB97M-V": {"on_each_member's_sign": {"agree": 2, "disagree": 0}, "on_each_pair's_order": {"agree": 1, "disagree": 0}, "mean_difference": 1.65, "mean_absolute_difference_as_percent_of_the_mean_size": 7.6, "mean_absolute_difference_in_changes_between_members_as_percent_of_their_mean_size": 12.3}, "ωB97M-V in C-PCM against ωB97M-V": {"on_each_member's_sign": {"agree": 2, "disagree": 0}, "on_each_pair's_order": {"agree": 1, "disagree": 0}, "mean_difference": 3.9, "mean_absolute_difference_as_percent_of_the_mean_size": 21.6, "mean_absolute_difference_in_changes_between_members_as_percent_of_their_mean_size": 35.3}}}, {"quantity": "the free energy of the whole reaction with the neutral reagent, between separate molecules with no explicit water at 25 °C, in kJ/mol", "methods_and_checks": ["Each cluster is a free molecule, whose name gives the bond that breaks after a dash, or as atoms 1 and 2 of its SMILES, and one step's rate isn't a film's etch rate. The functionals' values are def2-TZVPD single points by PySCF 2.15.1, in SMD water unless another continuum is named, on B3LYP-D4's structures, which a learned potential proposed, and with B3LYP-D4's vibrations. Any CCSD(T) is Psi4 1.11's DLPNO, with MP2's correction to the basis limit and ωB97M-V's solvation. The separate reactants are the cluster alone, and the etchant with its waters, each at 1 mol/L but for water, which is pure.", "Against eight measured equilibria, ωB97M-V's net reactions are 28 kJ/mol (109%) too favourable for the four in which HF replaces a borate's OH, and 6 (47%) off on average for the rest."], "members": [{"member": "As(OH)₂–OAs(OH)₂", "ωB97M-V": -36.0, "PBE0-D3(BJ)": -41.9, "r²SCAN-D4": -43.4, "LC-ωPBE-D3(BJ)": -29.6, "CCSD(T)": -36.5, "ωB97M-V in C-PCM": -27.7}, {"member": "Sb(OH)₂–OSb(OH)₂", "ωB97M-V": -50.6, "PBE0-D3(BJ)": -55.9, "r²SCAN-D4": -55.6, "LC-ωPBE-D3(BJ)": -44.3, "CCSD(T)": -49.4, "ωB97M-V in C-PCM": -37.4}], "agreement": {"margin": 4.0, "all methods": {"on_each_member's_sign": {"agree": 2, "disagree": 0}, "on_each_pair's_order": {"agree": 1, "disagree": 0}}, "PBE0-D3(BJ) against ωB97M-V": {"on_each_member's_sign": {"agree": 2, "disagree": 0}, "on_each_pair's_order": {"agree": 1, "disagree": 0}, "mean_difference": -5.6, "mean_absolute_difference_as_percent_of_the_mean_size": 12.9, "mean_absolute_difference_in_changes_between_members_as_percent_of_their_mean_size": 4.1}, "r²SCAN-D4 against ωB97M-V": {"on_each_member's_sign": {"agree": 2, "disagree": 0}, "on_each_pair's_order": {"agree": 1, "disagree": 0}, "mean_difference": -6.2, "mean_absolute_difference_as_percent_of_the_mean_size": 14.3, "mean_absolute_difference_in_changes_between_members_as_percent_of_their_mean_size": 16.4}, "LC-ωPBE-D3(BJ) against ωB97M-V": {"on_each_member's_sign": {"agree": 2, "disagree": 0}, "on_each_pair's_order": {"agree": 1, "disagree": 0}, "mean_difference": 6.35, "mean_absolute_difference_as_percent_of_the_mean_size": 14.7, "mean_absolute_difference_in_changes_between_members_as_percent_of_their_mean_size": 0.7}, "CCSD(T) against ωB97M-V": {"on_each_member's_sign": {"agree": 2, "disagree": 0}, "on_each_pair's_order": {"agree": 1, "disagree": 0}, "mean_difference": 0.35, "mean_absolute_difference_as_percent_of_the_mean_size": 2.0, "mean_absolute_difference_in_changes_between_members_as_percent_of_their_mean_size": 11.6}, "ωB97M-V in C-PCM against ωB97M-V": {"on_each_member's_sign": {"agree": 2, "disagree": 0}, "on_each_pair's_order": {"agree": 1, "disagree": 0}, "mean_difference": 10.8, "mean_absolute_difference_as_percent_of_the_mean_size": 24.8, "mean_absolute_difference_in_changes_between_members_as_percent_of_their_mean_size": 33.6}}}]}